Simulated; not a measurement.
{"formula": "La4FeSb2Se10", "space_group": "Pbcm", "property": "effective masses", "method": {"name": "r²SCAN+rVV10 without spin–orbit coupling or phonons, as the bare bands' conductivity masses, averaged over each edge's carriers at 300 K", "program": "The DFT code and BoltzTraP2 26.3.1", "known_error": "We have no test on magnets, whose masses depend strongly on the functional."}, "notes": ["A carrier's mass is the harmonic mean over directions.", "The distance to the next band is the least at one k-point, among the states within 0.1 eV of the edge.", "The moments are held in their order, which a real crystal may have lost at 300 K. Another order, even of nearly the same energy, can halve or double a heavy mass.", "Values are capped at 50 mₑ. A heavier mass is only rough, and the interpolation's noise can make it far too light.", "Coordinates of k are in the reciprocal axes of the conventional cell.", "The remaining notes are on the crystal's structure and ground state.", "Without a U, the gap in r²SCAN+rVV10 of a compound with moments on an open d shell can be several times too narrow.", "r²SCAN+rVV10 can choose the wrong magnetic order, or give one to a crystal that really has none."], "caution": "Some of these results are doubtful; see the notes after them.", "structure": {"cell": {"a": 15.621, "b": 7.931, "c": 13.853}, "sites": [["La", "4c", 0.1245, 0.25, 0], ["La", "4c", 0.6253, 0.25, 0], ["La", "4d", 0.1891, 0.6245, 0.25], ["La", "4d", 0.4348, 0.3699, 0.25], ["Fe", "4c", 0.3777, 0.25, 0], ["Sb", "4d", 0.0343, 0.9519, 0.25], ["Sb", "4d", 0.2841, 0.048, 0.25], ["Se", "4d", 0.1258, 0.2404, 0.25], ["Se", "4d", 0.3745, 0.7575, 0.25], ["Se", "8e", 0.045, 0.5806, 0.1016], ["Se", "8e", 0.2065, 0.5874, 0.602], ["Se", "8e", 0.2895, 0.077, 0.6023], ["Se", "8e", 0.4642, 0.0814, 0.1055]], "relaxed_in": "r²SCAN+rVV10", "starting_structure": "a measured one from the Crystallography Open Database"}, "values": {"electron_mass_mₑ": 1.9, "electron_masses_by_direction_mₑ": {"along c": 0.78, "along b": 6.2, "along a": 7.6}, "electron_density_of_states_mass_mₑ": 2.7, "effective_density_of_conduction_states_at_300_K_per_cm3": 1.1e+20, "conduction_bottom_at": "near k = (0.5, 0.2, 0)", "distance_to_the_next_conduction_band_of_its_spin_eV": 0.08, "hole_mass_mₑ": 2.5, "hole_masses_by_direction_mₑ": {"along c": 0.91, "along b": 11, "along a": "over 50"}, "hole_density_of_states_mass_mₑ": 3.3, "effective_density_of_valence_states_at_300_K_per_cm3": 1.5e+20, "valence_top_at": "Γ", "distance_to_the_next_valence_band_of_its_spin_eV": 0.13}, "ground_state": {"method": "r²SCAN+rVV10", "program": "dft", "energy_above_hull_meV_per_atom": 5, "magnetic_order": "antiferromagnetic"}, "notes_on_the_results": {"notes": ["The conduction band comes within 0.02 eV of its bottom at Γ too.", "Holes, whose edge lies at Γ: 0.91 mₑ along c, 10.7 along b and 570 along a, with a harmonic mean of 2.52. Their density-of-states mass, with all bands and valleys, is 3.31 mₑ. At the edge's own wavevector, the next band of its spin lies 0.36 eV lower. Among the states within 0.1 eV of the edge, that vertical distance falls to about 0.13 eV.", "The gap of these bands, 0.34 eV, is well under HSE06's, 1.74, but HSE06 can overstate the gaps of such compounds, so either may be the nearer.", "The real crystal may be a metal, without these band edges.", "The remaining notes are on the crystal's structure and ground state.", "The ground state's band edges weren't searched for again with spin–orbit coupling, so its gap with that may be too wide."]}, "run_times": {"this_property": ["r²SCAN+rVV10 single point with band energies, 10 runs (68 atoms, 24 k-points, spin-polarised): from 4.5 min (bands at 14 k-points) to 81 min (bands at 160 k-points) on 16 vCPUs (Intel Xeon), summing to 6.1 h.", "BoltzTraP2, band interpolation and Boltzmann transport (68 atoms, 16 bands, 358 irreducible k-points): 7 s on 4 vCPUs (AMD EPYC).", "Together these used 97 vCPU-hours."]}}